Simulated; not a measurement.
{"formula": "PbCd(CO3)2", "space_group": "R-3", "property": "band gap", "method": {"name": "HSE06, without phonons or spin–orbit coupling, but for the values that name the coupling", "program": "dft", "known_error": "In our tests on 56 compounds of Tl, Pb or Bi, HSE06 without spin–orbit coupling missed the measured gap by 0.5 eV on average, and was usually too wide."}, "notes": ["HSE06's band edges were sought on its k-mesh, at points where the ground state's bands lie at or near their edges, and where its own levels pointed to a narrower gap. So a place that symmetry doesn't fix is usually taken from those bands, and is only rough.", "The change that spin–orbit coupling makes to the gap is from HSE06 made self-consistent with it.", "In our tests on 16 gaps under 4 eV, HSE06 with the coupling was 0.2 eV narrower than measured on average, and it can be 1 eV narrower in an ionic crystal.", "Coordinates of k are in the reciprocal axes of the conventional cell."], "values": {"band_gap_eV": 4.93, "gap_type": "indirect", "valence_top_at": "near k = (0, 0.37, 1.31)", "conduction_bottom_at": "zone-boundary point k = (0, 0, 1.5)", "least_direct_gap_eV": 5.38, "least_direct_gap_at": "zone-boundary point k = (0, 0, 1.5)", "band_gap_with_spin_orbit_eV": 4.77, "least_direct_gap_with_spin_orbit_eV": 4.99}, "structure": {"cell": {"a": 5.103, "c": 17.366}, "sites": [["Pb", "3a", 0, 0, 0], ["Cd", "3b", 0, 0, 0.5], ["C", "6c", 0, 0, 0.2436], ["O", "18f", 0.031, 0.2663, 0.2447]], "relaxed_in": "r²SCAN", "starting_structure": "a calculated one, made by putting other elements into a structure from the Materials Project or the Crystallography Open Database and relaxing it with the learned potential PET-OMat"}, "ground_state": {"method": "r²SCAN", "program": "dft", "energy_above_hull_meV_per_atom": 17, "band_gap_eV": 3.89, "band_gap_with_spin_orbit_eV": 3.76, "magnetic_order": "none"}, "run_times": {"this_property": ["HSE06 single point with band energies, 2 runs (10 atoms): 11 s (32 k-points, bands at 2 k-points) and 12 s (50 k-points, bands at 3 k-points) on 16 vCPUs (Intel Xeon).", "HSE06+SOC single point with band energies (10 atoms, 32 k-points, bands at 2 k-points): 72 s on 16 vCPUs (Intel Xeon).", "Together these used 25 vCPU-minutes."]}}